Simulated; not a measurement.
{"film": "MoSi2", "face": "tetragonal MoSi₂(112)", "precursor": "Mo(CO)6", "co_reactants": ["SiH4", "H2"], "about": "A calculated cycle of thermal atomic layer deposition (ALD), in growth on one face of the film itself, so it says nothing of nucleation on another material. Its values are calculated, and use a measurement only where they say so. The precursor and the process may never have been tried, and volatility wasn't calculated. * marks an adsorbed species, (g) a gas and (s) a solid. Formulas show which atoms are joined, and no multiple bonds.", "caveat": "In rev-vdW-DF2's tests of this slab with Cl, CO and an adatom, a finer k-mesh than the energies' moved an energy of adsorption by up to 0.02 eV (1.8%), a wider cell (where the site was the same) by 0.03 eV (2.3%), and more held layers by 0.09 eV (7.4%), where the percentages are of those energies' mean size. Its outer atoms shift off their symmetric places, in patterns that lie within 0.02 eV a cell of one another. The film is taken to be this form of the crystal, though it may grow in another, or be amorphous.", "series": ["Thermal ALD on tetragonal MoSi₂(112) with SiH4 and then H2, in which the metal's precursor changes", "Thermal ALD on tetragonal MoSi₂(112) from Mo(CO)6, in which the co-reactant changes", "Thermal ALD from Mo(CO)6 and SiH4 and then H2, in which the film or its face changes"], "conditions": "Mo(CO)6 at 10 Pa for 2 s, then SiH4 at 100 Pa for 10 s, then H2 at 100 Pa for 10 s, each followed by 5 s in vacuum.", "method": {"slab": "The slab was cut from the crystal at rev-vdW-DF2's lattice (a = 3.215, c = 7.867 Å), and is 8.3 Å thick, with its lowest 57% of atoms held and Si outermost. In rev-vdW-DF2 it had the lowest surface energy of 19 endings of 9 low-index faces that aren't polar, each in its smallest cell, at chemical potentials midway between those of the film's equilibria with its two neighbouring solids.", "dft": "Plane-wave PAW DFT in our DFT code. Each adsorbed fragment and each step was calculated alone on a slab about 11 to 14 Å wide. Learned potentials proposed poses and paths, and rev-vdW-DF2 gave the structures and the adsorbates' harmonic vibrations. r²SCAN+rVV10, optB88-vdW and RPBE are single points on those. optB88-vdW is close kin to rev-vdW-DF2, so their agreement shows little. RPBE has no dispersion, and can leave a molecule unbound on those structures, which acts as a false barrier to its landing, so its kinetics means little for bulky precursors.", "network": "The steps were listed by rule: the loss of each ligand, the scissions of small fragments, chosen transfers of H and of ligands, and the ways to volatile products. A step outside that list may be faster. A metal complex or silane that any of our cycles doses is taken only in the pose in which it lands, even where a step makes it on the face. Some have a form that is lower by 0.2 to about 2 eV, so such a step can be far too slow. No step here joins C* to C2*, which can matter. ", "rates": "Harmonic transition-state theory, on the adsorbates' own modes less a saddle's lowest, with those under 50 cm⁻¹ raised to that, and ideal gases with their full entropy. There's no tunnelling, and equivalent paths count once. Diffusion and a molecule's landing in its adsorbed state are assumed to have no barrier. An atom joins or leaves a solid, with no barrier, as a bare adatom. On a flat face a lone one usually lies well above the solid, so the last ligand may leave more easily at a real step or island. A metal atom can also do so with one of the face's O, as at a kink, and in a further run with one halogen. Either can give etching, which may or may not be real. Where DFT's layers of a compound film's own elements, or of Al or Zn, gather into islands, atoms also pass straight between those and the solids, which can speed etching as well as growth, though a step's values are a lone adatom's. Other atoms first have to leave theirs.", "simulation": "Our own mean-field rate equations, with 15 sites a nm² and nothing fitted to measurements, ran from the clean face for up to 100 cycles. Residues can go on building up for thousands, so even a growth that isn't marked as still changing may later fall, or stop. By-products never return, one with a metal, Si or B but no C or H leaves no faster than its vapour pressure in that functional allows (where it isn't also a reactant, and the calculated solids and 100 Pa of O2 can make it up; RPBE's is often many powers of ten above the others', and can give false etching), and the face keeps its structure. In a cycle, residues stay on top and block the face, and a solid that their chemical potentials favour is only noted. The precursor was also run by itself, on the steps that all its cycles on this face share, and once more with its metal's carbides, nitrides, oxides and phosphides free to grow and one atomic layer of the film within reach. Any carbon of its own can also become graphite, with no barrier, in a third such run, and in no other. In those three its own O, and its N except on a nitride, are crowded as its other fragments are. No other solid has a surface of its own, so the model can miss the growth of an oxide that ends a real window. The cycles ended sooner only where they repeated exactly, or were very slow to integrate. Any others are marked as still changing if their deposit varied by over 5% plus 0.005 atoms a nm² in the last 30, unless they swing. A swing's mean can depend on the time steps. The metal and each calculated compound of the film's two elements can grow, with no barrier to nucleation or to mixing, though a bare metal atom reaches a compound only through its pure solid, and one atomic layer of the earlier film can react in each cycle, or in the whole of a reactant's run by itself. Many windows rest on that depth. Si or B that nothing takes up stays adsorbed, so its dose limits itself by assumption. Bare foreign adatoms that are under 1e-20 a site name no solid, unless the face also holds islands of them, or bare carbon chains.", "crowding": "A fragment's binding weakens as in DFT's layers of it, or of one with the same two or more atoms other than H, and steeply beyond the densest, which a small cell can make too sharp for a large ligand. Any other, and NH3, is raised by the layer's spreading pressure times its van der Waals footprint, and if it's volatile by at most its binding. Any attraction in DFT's layers is left out, unless single atoms gather into islands. A gas with a calculated vapour pressure counts as volatile above 1e-4 Pa, a sharp switch that can itself start or stop the growth. Only this cycle's own layers lend their curves, so another cycle on this face may crowd the same fragment differently. A molecule that may lie on top of the layer takes almost no room, so one that evaporates slowly can pile up past a layer. A metal complex's saddle is raised as its reactants are, and any other by the mean of its two sides. There are no hydrogen bonds between unlike species, so NH3 and H2O are hindered too much. In 5678 of our rev-vdW-DF2 calculations of a fragment or a saddle in a layer of another, made after this rule was chosen, the mean rise was 0.52 eV, and 0.80 eV by this rule, whose mean error was 0.50 eV (77% of the rises' mean size). 40% of those layers were of O, CO, Cl or F, and 75% on pure metals. A full layer can jam, since a step's products need their whole size in it, which can give a false lack of growth. Growth can be very sensitive to those sizes: making one residue 7% smaller cut one cycle's a hundredfold, and giving fragments that differ only in H their own sizes, in place of one, moved some onsets by over 200 K, in several functionals alike. The model also assumes that H crowds only H, that bare metal atoms crowd only each other, that a co-reactant's own O, N, halogen, Si, B, Al or Zn species crowd only each other (but for O beside a halide or oxide precursor), and that all the rest crowd each other. In DFT's layers those groups do crowd each other. The assumption stands in for a real layer's defects and for reactions on top of it, so the groups' amounts can add up to more than a real face holds. One further run has a single group."}, "checks_against_measurements": ["This model missed our pass mark against published processes (70% of each outcome right, and temperatures within 50 K, better than guessing their median and 75% in order). So did an earlier version, whose cases guided its changes. It ran at its own doses, on flat faces, and is fitted to no case, but wasn't built blind to any. Growth counted, self-limited or not, at any temperature that the paper tried, unless one foreign solid stayed favoured. The figures are rev-vdW-DF2's. Its new cases are too few for a pass. Of 6 processes that grew the metal, it grew it in 3, but all of those are just old cases with one more dose. In 6 that grew an oxide or a nitride, it grew no metal, but nothing else either. For 7 precursors, its temperatures of decomposition were a mean 219 K from the published ones (42% of the absolute temperature; +162 K with its sign), or 120 K (23%; +40 K) if their carbon can become graphite, against 85 K for guessing their median. Many of the published ones are only upper bounds, and one is disputed. On the old cases, which are no test of the changes, it grew the metal in 19 of the 24 that did (RPBE in 4, and rev-vdW-DF2 in 2 if every adsorbate crowds every other), and wrongly in 3 of the 11 that didn't. It was off by 78 K (16%; +58 K) in 18 lowest reported temperatures of growth, against 47 K for guessing, and by 267 K (50%; +255 K) in 8 of decomposition, or 126 K (24%; +37 K) with graphite, against 86 K. Temperatures outside 50 to 650 °C count as those ends, and without graphite 9 of the 15 precursors didn't decompose below 650 °C. Most of the processes that grew the metal burn the ligands of Ru, Rh or Ir, and none confirms the model's growth from a chloride, or of a silicide or an aluminide.", "Against the tabulated enthalpies of 26 whole reactions of 12 precursors (halides, carbonyls and RuO₄), for each molecule of precursor, the mean absolute error was 1.57 eV (47% of the mean size) in rev-vdW-DF2, 1.59 (47%) in r²SCAN+rVV10, 1.94 (57%) in optB88-vdW and 1.76 (52%) in RPBE. Every one was too far uphill in every method, so the methods' spread doesn't show this error. VASP repeated three of them in all but RPBE, and was a further 0.05 to 0.36 eV uphill (2% to 13% of the error). In rev-vdW-DF2, 93 differences between them of over 0.3 eV (5.1 on average) were 15% off, and 95% had the right sign. So rev-vdW-DF2 missed our pass mark (0.5 eV and 15%). For 3 that burn two precursors' ligands, the mean absolute error was 5.53 eV (8.9% of the mean size) in rev-vdW-DF2, 4.46 (7.1%) in r²SCAN+rVV10, 5.67 (9.1%) in optB88-vdW and 4.88 (7.8%) in RPBE. So rev-vdW-DF2 missed our pass mark (the same).", "Against 15 barriers of small molecules on Ru, Rh, Ir and NiAl, derived from measurements (three are those of functionals that match molecular beams, one of them RPBE), the mean absolute error was 0.41 eV (46% of the mean size) in rev-vdW-DF2, 0.50 (55%) in r²SCAN+rVV10, 0.35 (39%) in optB88-vdW and 0.16 (18%) in RPBE. On average rev-vdW-DF2 put the 7 from the gas 0.56 eV (77%) too low, the 5 splittings on the surface 0.29 eV (31%) too low and the 3 recombinations 0.28 eV (22%) too high. In rev-vdW-DF2, 29 differences between them of over 0.2 eV (0.87 on average) were 58% off, and 86% had the right sign. So rev-vdW-DF2 missed our pass mark (0.2 eV and 25%, with differences under 50% off and 85% right in sign). RPBE met it. Trends between faces are barely tested. No measured case had a halogen, a precursor or a large ligand, or was on Mo or a silicide.", "Against 9 binding energies of H, O and small molecules on Ru, Rh and Ir, derived from measurements, the mean absolute error was 0.33 eV (29% of the mean size) in rev-vdW-DF2, 0.49 (43%) in r²SCAN+rVV10, 0.33 (29%) in optB88-vdW and 0.29 (25%) in RPBE. In rev-vdW-DF2, all of them were too strong. RPBE's error is mostly that of NH₃ and two alkanes, which it binds too weakly or not at all. In rev-vdW-DF2, 7 differences between them of over 0.2 eV (0.61 on average) were 25% off, and 100% had the right sign. So rev-vdW-DF2 missed our pass mark (0.2 eV and 25%, with differences under 50% off and 85% right in sign). Trends between faces are barely tested. No measured case had a halogen, a precursor or a large ligand, or was on Mo or a compound."], "this_network": {"fragments": 43, "steps": {"with a saddle": 61, "with no saddle on their lowest proposed path": 1}, "layers": 14}, "how_steps_are_given": "Each functional's list is the reaction energy and the barrier (electronic, in eV), and log10 of the rate constant per second at 200, 300 and 400 °C. All are for the bare face, and count from reactants that lie apart, so crowding changes them. A rate is the constant times each reactant's coverage, and a landing's is for one site at its dose's pressure. The bonds and the prefactor are rev-vdW-DF2's, and the prefactor goes with the electronic barrier at 300 °C. The lists of fastest steps rank only scissions, chosen transfers and desorption, and not additions or most other reverse steps, which may be faster.", "cycle": {"simulation": "rev-vdW-DF2's at 400 °C", "outcome": "no growth of MoSi2", "route": "A closed route for one unit of film, which doesn't run at any useful rate. It's pieced together from the commonest steps in any of that simulation's cycles, with a preference for taking up a co-reactant and for ordinary by-products. On balance this route takes up no H2.", "net": {"reaction": "Mo(CO)6(g) + 2 SiH4(g) → MoSi2(s) + 6 CO(g) + 4 H2(g)", "electronic energy, and free energy at 200, 300 and 400 °C with each gas at 1 bar, in eV": {"rev-vdW-DF2": [3.27, -1.48, -2.38, -3.27], "r²SCAN+rVV10": [3.42, -1.33, -2.22, -3.12], "optB88-vdW": [3.69, -1.06, -1.95, -2.85], "RPBE": [3.15, -1.6, -2.49, -3.39]}, "agreement": "The functionals agree on the sign at 300 °C, where they differ by up to 0.54 eV, or 24% of its mean size.", "by_other_methods": {"about": "Enthalpy at 298 K, partly from measurement. The gases and the solid's free atoms are in each method, in Gaussians, with rev-vdW-DF2's vibrations. The atoms condense by their elements' measured enthalpies of sublimation (CRC Handbook, 2000), and a compound forms from its elements in rev-vdW-DF2. It has no spin–orbit coupling, whose lowering of a heavy atom would put deposition further downhill. No rate or simulation uses it. Against the tabulated enthalpies of 12 reductions of gaseous halides and oxides by H₂, the mean absolute error was 0.46 eV (20% of the mean size) in ωB97M-V, 0.55 (23%) in ωB97M(2) and 0.35 (15%) in CCSD(T). So ωB97M-V missed our pass mark (0.5 eV and 15%). On the 26 reactions by which the slabs' methods were checked, the mean absolute error was 0.72 eV (21% of the mean size) in ωB97M-V, 0.85 (25%) in ωB97M(2) and 0.32 (9.4%) in CCSD(T). On the 3 that burn ligands, the mean absolute error was 1.68 eV (2.7% of the mean size) in ωB97M-V, 1.68 (2.7%) in ωB97M(2) and 0.32 (2.1%) in CCSD(T) (on the 1 that gave a value). No scored case had Rh or Ir.", "enthalpy_at_25_°C_eV": {"CCSD(T)": 0.58, "ωB97M-V": 0.44, "ωB97M(2)": 1.26}}}, "doses": [{"dose": "Mo(CO)6", "sum": "Mo(CO)6(g) + 2 Si* → MoSi2(s) + 6 CO(g)", "steps": [{"step": "Mo(CO)6(g) → Mo(CO)6*", "rev-vdW-DF2": [-0.54, 0.0, 3.7, 2.8, 2.3], "r²SCAN+rVV10": [-0.63, 0.0, 3.7, 3.6, 3.0], "optB88-vdW": [-0.64, 0.0, 3.7, 3.7, 3.0], "RPBE": [1.01, 1.01, -12.8, -10.8, -9.3]}, {"step": "Mo(CO)6* → Mo(CO)5* + CO*", "rev-vdW-DF2": [-0.49, 0.68, 5.1, 6.4, 7.3], "r²SCAN+rVV10": [-0.49, 0.76, 4.2, 5.6, 6.6], "optB88-vdW": [-0.44, 0.71, 4.8, 6.1, 7.0], "RPBE": [-0.6, 0.82, 3.6, 5.1, 6.2], "bonds_at_the_saddle": "Mo–C 3.10 Å", "log10_prefactor": 12.4}, {"step": "Mo(CO)5* → Mo(CO)4* + CO*", "rev-vdW-DF2": [-0.43, 0.38, 8.2, 8.8, 9.3], "r²SCAN+rVV10": [-0.39, 0.44, 7.5, 8.3, 8.8], "optB88-vdW": [-0.17, 0.47, 7.2, 8.0, 8.6], "RPBE": [0.12, 0.63, 5.5, 6.6, 7.4], "bonds_at_the_saddle": "Mo–C 2.65 Å", "log10_prefactor": 12.2}, {"step": "Mo(CO)4* → Mo(CO)3* + CO*", "rev-vdW-DF2": [-0.26, 3.1, 4.9, 6.3], "r²SCAN+rVV10": [-0.17, 1.06, 2.2, 4.2, 5.6], "optB88-vdW": [-0.29, 0.94, 3.5, 5.3, 6.5], "RPBE": [-0.5, 0.75, 5.5, 7.0, 8.0], "bonds_at_the_saddle": "Mo–C 2.63 Å", "log10_prefactor": 13.5}, {"step": "Mo(CO)3* → Mo(CO)2* + CO*", "rev-vdW-DF2": [0.52, 0.72, 5.3, 6.6, 7.5], "r²SCAN+rVV10": [0.61, 0.8, 4.5, 5.9, 6.9], "optB88-vdW": [0.5, 0.75, 5.0, 6.3, 7.3], "RPBE": [0.52, 0.84, 4.0, 5.5, 6.6], "bonds_at_the_saddle": "Mo–C 2.31 Å", "log10_prefactor": 12.9}, {"step": "Mo(CO)2* → Mo(CO)* + CO*", "rev-vdW-DF2": [1.2, 1.56, -3.9, -1.0, 1.0], "r²SCAN+rVV10": [1.31, 1.6, -4.3, -1.3, 0.8], "optB88-vdW": [1.2, 1.56, -3.8, -1.0, 1.1], "RPBE": [1.25, 1.51, -3.3, -0.5, 1.4], "bonds_at_the_saddle": "Mo–C 2.86 Å", "log10_prefactor": 12.8}, {"step": "Mo(CO)* → Mo* + CO*", "rev-vdW-DF2": [1.21, 1.21, -0.3, 1.9, 3.4], "r²SCAN+rVV10": [1.37, 1.37, -2.0, 0.7, 2.5], "optB88-vdW": [1.21, 1.21, -0.4, 1.7, 3.2], "RPBE": [1.33, 1.35, -2.2, 0.3, 2.0], "bonds_at_the_saddle": "Mo–C 2.63 Å", "log10_prefactor": 12.6}, {"step": "CO* → CO(g)", "times": "6", "rev-vdW-DF2": [0.76, 0.76, 8.5, 9.8, 10.6], "r²SCAN+rVV10": [0.72, 0.72, 9.0, 10.2, 11.0], "optB88-vdW": [0.73, 0.73, 8.8, 10.0, 10.8], "RPBE": [0.32, 0.32, 13.0, 13.1, 13.1], "log10_prefactor": 16.5}, {"step": "Mo* → Mo(s)", "reaction_energy_eV": {"rev-vdW-DF2": -0.7, "r²SCAN+rVV10": -0.64, "optB88-vdW": -0.71, "RPBE": -0.48}}, {"step": "5/3 Mo(s) + Si* → 1/3 Mo5Si3(s)", "times": "3/5", "reaction_energy_eV": {"rev-vdW-DF2": -1.03, "r²SCAN+rVV10": -1.2, "RPBE": -1.04}}, {"step": "1/7 Mo5Si3(s) + Si* → 5/7 MoSi2(s)", "times": "7/5", "reaction_energy_eV": {"rev-vdW-DF2": -0.59, "r²SCAN+rVV10": -0.69, "optB88-vdW": -0.53, "RPBE": -0.58}}]}, {"dose": "SiH4", "sum": "2 SiH4(g) → 4 H2(g) + 2 Si*", "steps": [{"step": "SiH4(g) → SiH4*", "times": "2", "rev-vdW-DF2": [-0.23, 0.0, 5.2, 5.1, 5.1], "r²SCAN+rVV10": [-0.22, 0.0, 5.2, 5.1, 5.1], "optB88-vdW": [-0.28, 0.0, 5.2, 5.1, 5.1], "RPBE": [0.1, 0.1, 3.1, 3.6, 3.9]}, {"step": "SiH4* → SiH3* + H*", "times": "2", "rev-vdW-DF2": [-1.08, 0.46, 6.4, 7.2, 7.7], "r²SCAN+rVV10": [-1.25, 0.39, 7.2, 7.8, 8.3], "optB88-vdW": [-1.06, 0.55, 5.5, 6.4, 7.0], "RPBE": [-1.09, 0.6, 5.0, 6.0, 6.7], "bonds_at_the_saddle": "Si–H 1.83 Å", "log10_prefactor": 11.2}, {"step": "SiH3* → SiH2* + H*", "times": "2", "rev-vdW-DF2": [-0.35, 0.28, 8.9, 9.3, 9.6], "r²SCAN+rVV10": [-0.47, 0.24, 9.2, 9.6, 9.9], "optB88-vdW": [-0.28, 0.4, 7.5, 8.2, 8.7], "RPBE": [-0.2, 0.49, 6.6, 7.4, 8.0], "bonds_at_the_saddle": "Si–H 1.99 Å", "log10_prefactor": 11.7}, {"step": "SiH2* → SiH* + H*", "times": "2", "rev-vdW-DF2": [-0.22, 0.57, 6.9, 7.9, 8.6], "r²SCAN+rVV10": [-0.29, 0.65, 6.1, 7.3, 8.1], "optB88-vdW": [-0.13, 0.63, 6.4, 7.4, 8.2], "RPBE": [-0.25, 0.64, 6.2, 7.3, 8.1], "bonds_at_the_saddle": "Si–H 2.00 Å", "log10_prefactor": 13.0}, {"step": "SiH* → Si* + H*", "times": "2", "rev-vdW-DF2": [-0.4, 0.44, 8.8, 9.6, 10.1], "r²SCAN+rVV10": [-0.34, 0.53, 7.9, 8.8, 9.5], "optB88-vdW": [-0.42, 0.46, 8.6, 9.4, 10.0], "RPBE": [-0.44, 0.44, 8.8, 9.6, 10.1], "bonds_at_the_saddle": "Si–H 1.57 Å", "log10_prefactor": 13.4}, {"step": "2 H* → H2*", "times": "4", "rev-vdW-DF2": [0.98, 1.68, -3.9, -0.9, 1.2], "r²SCAN+rVV10": [1.19, 1.86, -5.8, -2.5, -0.1], "optB88-vdW": [1.0, 1.76, -4.7, -1.6, 0.6], "RPBE": [1.75, -4.6, -1.5, 0.7], "bonds_at_the_saddle": "H–H 0.95 Å", "log10_prefactor": 13.8}, {"step": "H2* → H2(g)", "times": "4", "rev-vdW-DF2": [0.06, 0.06, 11.5, 11.4, 11.4], "r²SCAN+rVV10": [0.06, 0.06, 11.5, 11.5, 11.4], "optB88-vdW": [0.08, 0.08, 11.3, 11.3, 11.2], "RPBE": [-0.02, 0.0, 12.3, 12.1, 12.0], "log10_prefactor": 12.0}]}]}, "competing_reactions": {"fastest_steps_of_each_reactant_and_ligand": {"Mo(CO)6*": [{"step": "Mo(CO)6* → Mo(CO)6(g)", "rev-vdW-DF2": [0.54, 0.54, 13.0, 13.1, 13.1], "r²SCAN+rVV10": [0.63, 0.63, 12.0, 13.1, 13.1], "optB88-vdW": [0.64, 0.64, 11.9, 13.0, 13.1], "RPBE": [-1.01, 0.0, 13.0, 13.1, 13.1], "log10_prefactor": 17.8}, {"step": "Mo(CO)6* → Mo(CO)5* + CO*", "values": "as above"}], "SiH4*": [{"step": "SiH4* → SiH4(g)", "rev-vdW-DF2": [0.23, 0.23, 11.5, 11.7, 11.8], "r²SCAN+rVV10": [0.22, 0.22, 11.5, 11.8, 11.9], "optB88-vdW": [0.28, 0.28, 11.0, 11.3, 11.5], "RPBE": [-0.1, 0.0, 13.0, 13.1, 13.1], "log10_prefactor": 13.7}, {"step": "SiH4* → SiH3* + H*", "values": "as above"}], "H2*": [{"step": "H2* → H2(g)", "values": "as above"}, {"step": "H2* → 2 H*", "rev-vdW-DF2": [-0.98, 0.7, 3.0, 4.2, 4.9], "r²SCAN+rVV10": [-1.19, 0.66, 3.4, 4.5, 5.2], "optB88-vdW": [-1.0, 0.76, 2.4, 3.6, 4.5], "RPBE": [0.78, 2.2, 3.4, 4.3], "bonds_at_the_saddle": "H–H 0.95 Å", "log10_prefactor": 10.3}], "CO*": [{"step": "CO* → CO(g)", "values": "as above"}, {"step": "CO* → C* + O*", "rev-vdW-DF2": [-0.61, 0.77, 4.2, 5.6, 6.5], "r²SCAN+rVV10": [-0.75, 0.64, 5.6, 6.7, 7.5], "optB88-vdW": [-0.7, 0.74, 4.6, 5.9, 6.8], "RPBE": [-0.28, 1.02, 1.6, 3.4, 4.6], "bonds_at_the_saddle": "C–O 1.83 Å", "log10_prefactor": 12.4}]}, "the_precursor_alone": {"about": "One dose and purge of the precursor on the clean face at 400 °C, in rev-vdW-DF2's simulation.", "gases_given_off_less_taken_up_per_nm2": {"CO(g)": 0.045, "Mo(CO)6(g)": -0.0076}, "left_on_each_nm2": {}, "one_of_its_routes": "3/7 MoSi2(s) + Mo(CO)6(g) → 2/7 Mo5Si3(s) + 6 CO(g)", "steps": [{"step": "Mo(CO)6(g) → Mo(CO)6*", "values": "as above"}, {"step": "Mo(CO)6* → Mo(CO)5* + CO*", "values": "as above"}, {"step": "Mo(CO)5* → Mo(CO)4* + CO*", "values": "as above"}, {"step": "Mo(CO)4* → Mo(CO)3* + CO*", "values": "as above"}, {"step": "Mo(CO)3* → Mo(CO)2* + CO*", "values": "as above"}, {"step": "Mo(CO)2* → Mo(CO)* + CO*", "values": "as above"}, {"step": "Mo(CO)* → Mo* + CO*", "values": "as above"}, {"step": "CO* → CO(g)", "times": "6", "values": "as above"}, {"step": "Mo* → Mo(s)", "values": "as above"}, {"step": "5/7 MoSi2(s) → 1/7 Mo5Si3(s) + Si*", "times": "2", "reaction_energy_eV": {"rev-vdW-DF2": 0.59, "r²SCAN+rVV10": 0.69, "optB88-vdW": 0.53, "RPBE": 0.58}}, {"step": "1/2 Mo(s) + Si* → 1/2 MoSi2(s)", "times": "2", "reaction_energy_eV": {"rev-vdW-DF2": -0.72, "r²SCAN+rVV10": -0.85, "optB88-vdW": -0.66, "RPBE": -0.72}}]}, "by_thermodynamics": {"about": "Each reactant's most favourable overall reaction by itself or with the film, whatever its rate, among the calculated solids and this network's gases, by rev-vdW-DF2's free energy at 300 °C.", "Mo(CO)6": {"reaction": "8/3 MoSi2(s) + Mo(CO)6(g) → 3 SiO2(s) + 11/3 MoC(s) + 7/3 SiC(s)", "electronic energy, and free energy at 200, 300 and 400 °C with each gas at 1 bar, in eV": {"rev-vdW-DF2": [-16.04, -13.98, -13.54, -13.11], "r²SCAN+rVV10": [-17.69, -15.62, -15.19, -14.76], "optB88-vdW": [-17.06, -15.0, -14.56, -14.13], "RPBE": [-11.24, -9.18, -8.74, -8.31]}, "agreement": "The functionals agree on the sign at 300 °C, where they differ by up to 6.45 eV, or 50% of its mean size."}, "SiH4": {"reaction": "SiH4(g) → Si(s) + 2 H2(g)", "electronic energy, and free energy at 200, 300 and 400 °C with each gas at 1 bar, in eV": {"rev-vdW-DF2": [-0.24, -0.74, -0.84, -0.94], "r²SCAN+rVV10": [-0.18, -0.69, -0.78, -0.88], "optB88-vdW": [-0.2, -0.7, -0.8, -0.9], "RPBE": [0.0, -0.51, -0.6, -0.7]}, "agreement": "The functionals agree on the sign at 300 °C, where they differ by up to 0.24 eV, or 32% of its mean size."}, "H2": "none"}, "decomposition_in_the_gas": {"method": "Single points in Gaussian bases in our DFT code, on PBE0-D3(BJ) structures, for the single steps that a search with the learned potential OrbMol-v2 found likeliest. Saddles have transition-state theory's rates, and bonds that break without one a ceiling, from rejoining at every collision. The rates are for 10 Pa of the vapour in 100 Pa of N2, and are forward ones alone, so less is lost where the products rejoin. Surfaces, chains and routes of several steps aren't counted, and can be far faster. Against 5 measured rates of silanes' and aluminium alkyls' eliminations at high pressure, the rates were off by a mean factor of 18.1 in ωB97M-V, 19.8 in PBE0-D3(BJ) and 86.0 in r²SCAN-D4. As free-energy barriers, in ωB97M-V, 8 differences between them of over 0.2 eV (0.68 on average) were 29% off, and 100% had the right sign. So ωB97M-V missed our pass mark (tenfold, with differences under 50% off and 85% right in sign). No transition metal's rate was checked, nor the slowing at low pressure. These rates aren't in the simulation.", "Mo(CO)6": {"fastest_at_400_°C": "Mo(CO)6 → Mo(CO)5 + CO", "log10 of a ceiling on the calculated channels' forward rate per second at 200, 300 and 400 °C": {"ωB97M-V": [1.6, 4.4, 5.6], "PBE0-D3(BJ)": [0.0, 3.2, 5.1], "r²SCAN-D4": [0.0, 3.2, 5.1], "ωB97M(2)": [0.3, 3.5, 5.2], "CCSD(T)": [1.2, 4.1, 5.5]}}, "SiH4": {"fastest_at_400_°C": "SiH4 → SiH2 + H2", "doubts": ["This molecule is one of the check's. At 837 °C and high pressure, ωB97M-V's rate for single molecules is 7.4 times too slow."], "log10 of the calculated channels' forward rate per second at 200, 300 and 400 °C": {"ωB97M-V": [-13.9, -9.4, -6.3], "PBE0-D3(BJ)": [-14.8, -10.2, -6.9], "r²SCAN-D4": [-15.2, -10.5, -7.2], "ωB97M(2)": [-14.9, -10.2, -7.0], "CCSD(T)": [-14.4, -9.8, -6.7]}}, "H2": {"fastest_at_400_°C": "H2 → 2 H", "log10 of a ceiling on the calculated channels' forward rate per second at 200, 300 and 400 °C": {"ωB97M-V": [-39.8, -31.6, -25.8], "PBE0-D3(BJ)": [-38.0, -30.1, -24.5], "r²SCAN-D4": [-39.4, -31.3, -25.6], "ωB97M(2)": [-39.8, -31.6, -25.8], "CCSD(T)": [-40.2, -31.9, -26.1]}}}}, "simulated_growth": {"about": "Simulated every 25 °C. Growth is the metal's atoms a nm² in the last cycle, and counts from 0.15. It's unlimited, as in chemical vapour deposition, if it's over 30 or if a dose of the precursor by itself still deposits over a quarter as much after 200 to 1,900 s of it, on the shared steps, which lack any traps or routes that this cycle's add. That deposit may then still be changing, by tenfold or more. What one reactant deposits otherwise is named at about that share, and etching is a net loss of the metal. Such rates assume an endless supply of gas. Self-limited growth needn't be saturated, since the cycle may clear the residues that stop a reactant by itself. A window is where growth is self-limited, the metal's share of the deposit is within 9 at.% of the film's, the precursor doesn't go on depositing with its residues, and no foreign solid is named. One is named only if it's favoured at the end of every dose (in unlimited growth, of the precursor's), among the elements and the incomplete set of compounds, nearly all binary, that were calculated. The face also has to hold over one atom a nm² of each of its foreign elements, even if only in whole ligands, so a solid may be favoured within a window too. Of several, the one that gains most for each of its atoms is named, though another may be more stable. All four functionals put every checked deposition from a halide, a carbonyl or RuO4 too far uphill, by about half of its enthalpy's mean size, so a lack of growth, or etching, may be false even where they agree.", "doubt": "The precursor's carbon has no sink in the model's main runs, so any that stays shuts the face, and limits the growth by assumption. A lack of deposition by the precursor alone, or a window's upper end, is therefore no sign that it's stable. In the other limit, if its carbon can also become graphite with no barrier, which may be too easy, the precursor alone still stops up to 650 °C in rev-vdW-DF2. Other residues, or fragments that don't reach bare C, can still shut the face, so that is no sign of stability either. Near or below the simulated amounts of Si*, DFT's layers rebuild the face or react, so their saturation is unsure, and a real face may go on reacting.", "rev-vdW-DF2": {"outcomes": {"50 to 650 °C": "no growth of MoSi2"}, "°C": [100, 150, 200, 250, 300, 350, 400], "Mo in a cycle": [0, 0, 0, 0, 0, 0.0057, 0.0076], "Si in a cycle": [0, 0, 0, 0.0057, 0.0084, 0.011, 0.015], "Mo from the precursor alone, with no sink for its carbon": [0, 0, 0, 0.005, 0.005, 0.0057, 0.0076], "Mo from the precursor alone, if its residues can form solids, and its carbon graphite, with no barrier": [0, 0, 0, 0.005, 0.005, 0.0057, 0.0076], "C left in broken ligands by its first dose": [0, 0, 0, 0, 0, 0, 0], "at_400_°C_where_the_cycles_give_no_growth": {"left_on_each_nm2": {"Si*": 17, "H*": 0.097}, "most_limiting_step": "Mo(CO)6* → Mo(CO)5* + CO*, in the dose and purge of Mo(CO)6. Its barrier on the bare face is 0.68 eV. Made ten times faster both ways, it raises the growth a few cycles later from 0.0076 to 0.075, the most of 14 tried that pile up no residue. Over the last 20 of 200 more cycles the mean growth is 0.075 with that haste, and 0.0076 without."}}, "r²SCAN+rVV10": {"outcomes": {"50 to 650 °C": "no growth of MoSi2"}, "°C": [100, 150, 200, 250, 300, 350, 400], "Mo in a cycle": [0, 0, 0, 0, 0, 0.0063, 0.0083], "Si in a cycle": [0, 0, 0, 0.0062, 0.0093, 0.013, 0.017], "Mo from the precursor alone, with no sink for its carbon": [0, 0, 0, 0, 0.0079, 0.0063, 0.0083], "Mo from the precursor alone, if its residues can form solids, and its carbon graphite, with no barrier": [0, 0, 0, 0, 0.0079, 0.0063, 0.0083], "C left in broken ligands by its first dose": [0, 0, 0, 0, 0, 0, 0], "at_400_°C_where_the_cycles_give_no_growth": {"left_on_each_nm2": {"Si*": 17, "H*": 0.65}, "most_limiting_step": "Mo(CO)6* → Mo(CO)5* + CO*, in the dose and purge of Mo(CO)6. Its barrier on the bare face is 0.76 eV. Made ten times faster both ways, it raises the growth a few cycles later from 0.0083 to 0.082, the most of 14 tried that pile up no residue. Over the last 20 of 200 more cycles the mean growth is 0.079 with that haste, and 0.0082 without."}}, "optB88-vdW": {"outcomes": {"50 to 125 °C": "no growth of MoSi2", "150 to 175 °C": "no growth of MoSi2, with solid SiC favoured", "200 to 650 °C": "no growth of MoSi2"}, "°C": [100, 150, 200, 250, 300, 350, 400], "Mo in a cycle": [0, 0, 0, 0.013, 0.017, 0.021, 0.025], "Si in a cycle": [0, 0, 0.0051, 0.025, 0.035, 0.043, 0.051], "Mo from the precursor alone, with no sink for its carbon": [0, 0, 0, 0.016, 0.02, 0.021, 0.025], "Mo from the precursor alone, if its residues can form solids, and its carbon graphite, with no barrier": [0, 0, 0, 0.016, 0.02, 0.021, 0.025], "C left in broken ligands by its first dose": [0, 0, 0, 0, 0, 0, 0], "at_400_°C_where_the_cycles_give_no_growth": {"left_on_each_nm2": {"Si*": 17, "H*": 0.28}, "most_limiting_step": "Mo(CO)6* → Mo(CO)5* + CO*, in the dose and purge of Mo(CO)6. Its barrier on the bare face is 0.71 eV. Made ten times faster both ways, it raises the growth a few cycles later from 0.025 to 0.25, the most of 14 tried that pile up no residue. Over the last 20 of 200 more cycles the mean growth is 0.24 with that haste, and 0.025 without."}}, "RPBE": {"outcomes": {"50 to 650 °C": "no growth of MoSi2"}, "°C": [100, 150, 200, 250, 300, 350, 400], "Mo in a cycle": [0, 0, 0, 0, 0, 0, 0], "Si in a cycle": [0, 0, 0, 0, 0, 0, 0], "Mo from the precursor alone, with no sink for its carbon": [0, 0, 0, 0, 0, 0, 0], "Mo from the precursor alone, if its residues can form solids, and its carbon graphite, with no barrier": [0, 0, 0, 0, 0, 0, 0], "C left in broken ligands by its first dose": [0, 0, 0, 0, 0, 0, 0], "at_400_°C_where_the_cycles_give_no_growth": {"left_on_each_nm2": {"Si*": 6.4, "H*": 0.22}}}, "rev-vdW-DF2, if every adsorbate crowds every other": {"50 to 650 °C": "no growth of MoSi2"}}, "one_simulated_cycle": {"about": "Cycle 100 of rev-vdW-DF2's simulation at 400 °C, on each nm². Only the largest amounts are given.", "doses": [{"dose": "Mo(CO)6", "gases_given_off_less_taken_up": {"CO(g)": 0.045, "H2(g)": 0.027, "Mo(CO)6(g)": -0.0076}, "left_after_its_purge": {"Si*": 17}, "change_in_solids": {}}, {"dose": "SiH4", "gases_given_off_less_taken_up": {"H2(g)": 0.034, "SiH4(g)": -0.015}, "left_after_its_purge": {"Si*": 17}, "change_in_solids": {}}, {"dose": "H2", "gases_given_off_less_taken_up": {"H2(g)": -0.032}, "left_after_its_purge": {"Si*": 17, "H*": 0.097}, "change_in_solids": {}}]}, "simulated_window_up_to_400_°C": {"rev-vdW-DF2": "none", "r²SCAN+rVV10": "none", "optB88-vdW": "none", "RPBE": "none", "agreement": "No functional has one.", "rev-vdW-DF2, if every adsorbate crowds every other": "none"}}